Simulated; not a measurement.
{"formula": "Ru2TiGe", "space_group": "Fm-3m", "property": "relaxed structure and ground state", "method": {"name": "B3LYP", "program": "dft", "in_general": "The crystal is relaxed with density functional theory in a plane-wave PAW code, using B3LYP, a hybrid functional that was fitted to molecules, with a fifth of exact exchange, with spin. DFT starts from a learned potential's guess (PET-MAD or PET-OMat) where that lies near the starting structure, and from the starting structure too where the guess goes far. A few collinear magnetic orders are tried wherever a moment survives, and the relaxation keeps the starting symmetry unless such an order lowers it. All this is at 0 K, for perfectly ordered crystals, without zero-point energy, spin–orbit coupling, a Hubbard U or long-range dispersion forces. Here r²SCAN relaxes each crystal first and searches its magnetic orders. B3LYP then relaxes it again on a coarser k-mesh, and its energy is corrected to the usual mesh by the change that r²SCAN shows between the two. In HSE06, where we tested it, that leaves an error of about 2 meV per atom in an insulator, and up to 20 in a metal. Where both functionals give a crystal no moments and a gap of over 0.15 eV, and r²SCAN shows that the coarser mesh displaces its structure, that is corrected in the same way."}, "structure": {"cell": {"a": 6.091}, "sites": [["Ru", "8c", 0.25, 0.25, 0.25], ["Ti", "4a", 0, 0, 0], ["Ge", "4b", 0.5, 0.5, 0.5]], "relaxed_in": "B3LYP", "starting_structure": "a calculated one from the Materials Cloud three-dimensional crystals database, as copied in the data set Massive Atomic Diversity", "before_relaxation": {"space_group": "Fm-3m", "cell": {"a": 6.007}, "sites": [["Ru", "8c", 0.25, 0.25, 0.25], ["Ti", "4a", 0, 0, 0], ["Ge", "4b", 0.5, 0.5, 0.5]]}}, "values": {"volume_Å3_per_atom": 14.12, "density_g_per_cm3": 9.48, "band_gap_eV": 1.09, "least_direct_gap_eV": 1.14, "magnetic_order": "none"}, "notes_on_the_results": {"notes": ["Relaxed Ru₂TiGe: space group Fm-3m, 4 atoms in the primitive cell, 14.12 Å³ per atom, 9.48 g/cm³", "Neighbours: Ru has 4 Ti at 2.64 Å, 4 Ge at 2.64 Å and 6 Ru at 3.05 Å. Ti has 8 Ru at 2.64 Å and 6 Ge at 3.05 Å. Ge has 8 Ru at 2.64 Å and 6 Ti at 3.05 Å.", "Formation energy: −0.865 eV per atom, from hcp Ru (space group P6_3/mmc), hcp Ti (space group P6_3/mmc) and Ge (space group Fd-3m).", "Magnetism: no moments. No lower state with moments came from a search in r²SCAN, or from a start with high spins in B3LYP.", "r²SCAN had relaxed the crystal to 13.77 Å³ per atom.", "Band gap (B3LYP): 1.09 eV, indirect, from Γ to X. The least direct gap is 1.14 eV, at Γ. On this structure r²SCAN's gap is 0.12 eV, and its least direct gap is 0.37 eV."]}, "run_times": {"this_calculation": ["r²SCAN single point, 7 runs (4 atoms): from 2 s (8×8×8 k-mesh, light settings) to 7 s (6×6×6 k-mesh, spin-polarised) on 4 vCPUs, summing to 32 s.", "r²SCAN relaxation, 2 runs (4 atoms, 4 steps): 7 s (9×9×9 k-mesh) and 14 s (16×16×16 k-mesh) on 4 vCPUs (Intel Xeon).", "B3LYP single point, 3 runs (4 atoms): from 17 s (7×7×7 k-mesh) to 33 s (432 k-points, spin-polarised) on 16 vCPUs (Intel Xeon), summing to 74 s.", "B3LYP single point (4 atoms, 432 k-points, spin-polarised): 1.8 min on 16 vCPUs (AMD EPYC).", "B3LYP relaxation (4 atoms, 432 k-points, 4 steps): 41 s on 16 vCPUs (Intel Xeon).", "r²SCAN single point with band energies, 3 runs (4 atoms, 7×7×7 k-mesh): from 3 s (bands at 6 k-points) to 4 s (bands at 83 k-points) on 4 vCPUs (AMD EPYC), summing to 10 s.", "B3LYP single point with band energies (4 atoms, 7×7×7 k-mesh, bands at 1 k-point): 10 s on 16 vCPUs (AMD EPYC).", "Together these used 66 vCPU-minutes."]}}